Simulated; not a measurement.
{"formula": "TlAlSiO4", "space_group": "Pnma", "property": "point defect", "of": {"defect": "P on Si's site"}, "method": {"name": "HSE06 supercell at one k-point, with the atoms held where r²SCAN left them after a search in PBEsol, and corrected for its size", "program": "VASP 6.6.1, with our DFT code for the band gap and the permittivities, and pydefect 0.10.1 for the correction"}, "notes": ["Charges from +1 to −1 were calculated, in a supercell of 56 atoms whose images lie 9.8 Å apart. There, at one mean-value k-point, away from Γ, VASP relaxed twelve defect structures with PBEsol, and then, with r²SCAN, the best at each charge that the defect held. A relaxation stops, often at its first step in the second functional, once it is predicted to gain under 4 meV more in the first or 8 meV in the second, and that gain is counted. One that runs out of steps may have up to 50 meV left. The size correction (after Kumagai and Oba) uses a static permittivity of 10 to 23 by axis.", "Only the nearest neighbours are listed, so longer bonds may be left out.", "A shallow level's depth isn't the hybrid's own, since the model takes its mass and permittivity from the study in r²SCAN. In such a compound of Tl, HSE06's gap may be too wide as well as too narrow, and the levels' depths err with it.", "The remaining notes are on the crystal's structure and ground state.", "The gap in r²SCAN is typically 20 to 30% too narrow, by our tests.", "With spin–orbit coupling a gap in r²SCAN is usually too narrow, so it needn't be nearer the real one than the gap without."], "caution": "Some of these results are doubtful; see the notes after them.", "structure": {"cell": {"a": 8.198, "b": 5.408, "c": 9.51}, "sites": [["Tl", "4c", 0.009, 0.25, 0.1834], ["Al", "4c", 0.3079, 0.25, 0.9124], ["Si", "4c", 0.2087, 0.25, 0.5731], ["O", "4c", 0.0148, 0.25, 0.562], ["O", "4c", 0.269, 0.25, 0.734], ["O", "8d", 0.2146, 0.5075, 0.9932]], "relaxed_in": "r²SCAN", "starting_structure": "a measured one from the Crystallography Open Database"}, "values": {"host_band_gap_eV": 4.82, "stable_charges": [1, 0], "transition_levels": [{"charges": "+1/0", "above_valence_band_eV": 4.78, "below_conduction_band_eV": 0.04, "kind": "shallow donor"}]}, "ground_state": {"method": "r²SCAN", "program": "our DFT code", "energy_above_hull_meV_per_atom": 0, "magnetic_order": "none"}, "notes_on_the_results": {"notes": ["VASP then ran HSE06 on three of the defect's structures and on the perfect cell, with the atoms held. Those are the states that were stable in r²SCAN or might become so, and the hybrid hasn't tested any other charge. The valence-band top is the perfect cell's highest level, moved by r²SCAN's step from its k-point to the true top, and the gap of 4.8 eV is HSE06's by our DFT code. These values leave out spin–orbit coupling, which narrows the ground state's gap by 0.22 eV.", "As the Fermi level rises through the gap, the defect's charge goes from +1 to 0. (+1/0) is shallow: no deeper state of its electron was found, and a hydrogen-like model with a calculated band mass of 0.52 free-electron masses binds it by roughly 0.04 eV. No negative state was found to be stable in the gap (though the crossing (+1/−1) lies only 0.19 eV inside the conduction band).", "Counting from the valence-band top, the study from r²SCAN's energies, in the same gap, has (+1/0) shallow, about 0.04 eV from the conduction-band bottom by a hydrogen-like model.", "At a charge of +1, it has 4 O at 1.51 to 1.54 Å, where Si had 4 O at 1.59 to 1.64 Å.", "In HSE06 some of the charge is in a band at a charge of 0, so that state is left out.", "At a charge of −1 at least one starting structure didn't settle, or rearranged the whole cell, and is left out.", "These further numbers aren't settled. A state at a charge of 0 isn't counted, since some of the charge is in a band. If it is counted, then by HSE06's own states, at +1, 0 and −1, (+1/0) lies 0.14 eV inside the conduction band. The energy of so spread an electron depends on the cell. At its one k-point, the perfect crystal's lowest empty level lies 0.54 eV above the conduction-band bottom, and the electron gains up to 0.16 eV by exchange with itself.", "The remaining notes are on the crystal's structure and ground state.", "The crystal's relaxation began in space group P2_1/c with 28 atoms in the primitive cell, and ended within 0.03 Å of the higher symmetry of space group Pnma.", "Learned potentials relaxed some other structures of this formula and put them higher, and DFT didn't calculate them, so one may still be lower."], "on_the_method": {"known_error": "Twenty donors' levels were 0.13 eV from measured ones on average, but the eight deeper than 0.1 eV were 0.3 off and the worst 1.2."}}, "run_times": {"this_property": ["Our DFT code, r²SCAN single point (28 atoms, 24 k-points): 19 s on 4 vCPUs (Intel Xeon).", "Our DFT code, r²SCAN single point (28 atoms, 90 k-points): 19 s on 16 vCPUs (Intel Xeon).", "Our DFT code, HSE06 single point (28 atoms, 18 k-points): 2.0 min on 16 vCPUs (Intel Xeon).", "Our DFT code, r²SCAN single point with band energies (28 atoms, 54 k-points, bands at 4 k-points): 13 s on 16 vCPUs (Intel Xeon).", "Our DFT code, r²SCAN DFPT Γ-point phonons, permittivity and Born charges with their ground state (28 atoms, 24 k-points, further k-points of its own for the field's response): 62 s on 16 vCPUs (AMD EPYC).", "pydefect, finite-size charge corrections, 13 runs: 2 to 3 s each on 4 vCPUs, summing to 31 s.", "Its runs, timed or not, include those on the perfect crystal, and the semilocal search for the defect's structures."]}}